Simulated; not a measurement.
{"formula": "ZnTe", "space_group": "F-43m", "property": "a dopant's or impurity's charge states, levels and formation energy", "of": {"defect": "Sc on Zn's site"}, "series": ["Guests on Zn's site in ZnTe (F-43m)", "Sc on Zn's site in different crystals"], "results": {"r²SCAN+rVV10": {"method": {"name": "r²SCAN+rVV10 supercell at one k-point, searched from several starting structures in PBEsol, corrected for its size, and set against HSE06's band edges, with the energies of the states that are stable or nearly so from a larger supercell of 128 atoms", "program": "VASP 6.6.1 for the supercells and the alignment of the band edges, and our DFT code for the host's permittivities, gap in HSE06 and competing phases, with our own scripts for the search, the relaxations and the size correction", "known_error": "As it's run here, 16 levels of single donors were 0.12 eV from measured ones on average, or 39% of their mean depth. It gave no value for 4 more, which may be the harder ones. The tests of the method as it's run here weren't blind: the calculation, and our rules for which values count, were refined after results on those cases had been seen, though nothing was fitted to them. With earlier builds and no larger supercell, a blind test missed our pass mark on 20 donors, whose depths were 0.15 eV from measured ones on average (75% of the mean depth). Formation energies were checked only for 8 interstitial 3d metals in Si, and were 0.43 eV (16%) from measured ones on average, and mostly too low.", "formation_energies": "They are VASP's, all lowered by 0.04 eV, which is our DFT code's difference from it on single points at a charge of +1, each with its own elements. That is because VASP's PAW files here are lighter."}, "values": {"host_band_gap_in_HSE06_eV": 2.32, "stable_charges": [1, 0, -1], "transition_levels": [{"charges": "+1/0", "rests_on": "the carrier's orbital in the distorted cell without it, which avoids self-interaction", "above_valence_band_eV": 1.68, "below_conduction_band_eV": 0.64, "kind": "electron localised at the defect"}, {"charges": "0/-1", "above_valence_band_eV": null, "below_conduction_band_eV": null}], "formation_energy_with_fermi_level_at_valence_band_top_eV": {"+1": 0.11, "0": 1.79, "-1": 4.02, "-2": 6.76, "-3": 9.19}, "formation_energy_with_fermi_level_in_mid_gap_eV": 1.27, "growth_for_these_energies": {"favours_the_defect": "most", "chemical_potentials_from_elements_at_0_K_eV": {"Sc": -2.03, "Zn": -0.01}, "in_equilibrium_with": ["solid ScZn₁₂ from the Materials Project", "solid Sc₂Te₃ from the Materials Project"]}, "unpaired_electrons": {"+1": 0, "0": 1, "-1": 0}, "capture_of_a_carrier": {"charge_before": 0, "captures": "hole", "zero_phonon_line_eV": 1.68, "relaxation_energy_eV": 0.14, "mean_phonon_energy_meV": null, "huang_rhys_factor": null, "classical_barrier_to_nonradiative_capture_eV": null, "emission_peak_if_radiative_eV": 1.54, "emission_width_at_300_K_eV": 0.2}}, "bader_charges": {"method": "Bader's partition of r²SCAN+rVV10's density in our DFT code, on VASP's structures and spins, in units of e. They are usually much smaller than formal charges.", "by_the_cell's_charge": {"+1": {"guest": 1.68, "atom_that_it_replaces": 0.6, "nearest_neighbours": [{"element": "Te", "count": 4, "mean_charge": -0.79, "in_the_perfect_crystal": -0.6}]}, "−1": {"guest": 1.57, "atom_that_it_replaces": 0.6, "nearest_neighbours": [{"element": "Zn", "count": 1, "mean_charge": 0.04, "in_the_perfect_crystal": 0.6}, {"element": "Te", "count": 4, "mean_charge": -0.8, "in_the_perfect_crystal": -0.6}]}}}, "second_code": {"method": "Our DFT code repeated the stable states in r²SCAN+rVV10 as single points on VASP's structures and spins, with its own PAW files and its own energies of the elements. It then searched each for a lower electronic state, with the spin free and the atoms held. The structures, the band edges, any change in a larger supercell and any hydrogen-like estimate are taken from the first calculation, so those aren't checked. For a localised carrier only the closed shell at its structure was repeated, since its energy is taken from that.", "levels_above_valence_band": {"(+1/0)": {"VASP_eV": 1.68, "dft_eV": 1.67, "difference_as_percent_of_the_gap": -0.4}}, "formation_energy_from_the_elements_in_mid_gap": {"VASP_eV": -0.71, "dft_eV": -0.74, "difference_as_percent": -5.0}, "search_by_charge": {"+1": "It found no state more than 0.05 eV lower.", "−1": "It found no state more than 0.05 eV lower."}}}, "HSE06": {"method": {"name": "HSE06 supercell at one k-point, with the atoms relaxed from where r²SCAN+rVV10 left them after a search in PBEsol, and corrected for its size, with r²SCAN+rVV10's changes of energy in a larger supercell of 128 atoms", "program": "Our DFT code, after the semilocal runs in VASP 6.6.1, with our own scripts for the search, the relaxations and the size correction", "known_error": "As it's run here, 19 levels of single donors were 0.10 eV from measured ones on average, or 32% of their mean depth. It gave no value for 1 more, which may be the harder ones. The tests of the method as it's run here weren't blind: the calculation, and our rules for which values count, were refined after results on those cases had been seen, though nothing was fitted to them. With an earlier build of VASP, no larger supercell and the atoms held, a blind test missed our pass mark on 20 donors, whose depths were 0.13 eV from measured ones on average (59% of the mean depth)."}, "values": {"host_band_gap_eV": 2.32, "stable_charges": [1, 0], "transition_levels": [{"charges": "+1/0", "above_valence_band_eV": 1.72, "below_conduction_band_eV": 0.61}], "capture_of_a_carrier": {"charge_before": 0, "captures": "hole", "zero_phonon_line_eV": 1.72, "relaxation_energy_eV": 0.16, "mean_phonon_energy_meV": 21, "huang_rhys_factor": 7.9, "classical_barrier_to_nonradiative_capture_eV": 3.7, "emission_peak_if_radiative_eV": 1.55, "emission_width_at_300_K_eV": 0.22}}}, "DD-RSH-CAM": {"method": {"name": "DD-RSH-CAM supercell at one k-point, with the atoms relaxed from where r²SCAN+rVV10 left them after a search in PBEsol, and corrected for its size, with r²SCAN+rVV10's changes of energy in a larger supercell of 128 atoms", "program": "Our DFT code, after the semilocal runs in VASP 6.6.1, with our own scripts for the search, the relaxations and the size correction", "known_error": "As it's run here, 20 levels of single donors were 0.15 eV from measured ones on average, or 50% of their mean depth, and mostly too deep. The tests of the method as it's run here weren't blind: the calculation, and our rules for which values count, were refined after results on those cases had been seen, though nothing was fitted to them. With an earlier build of VASP, no larger supercell and the atoms held, a blind test missed our pass mark on 17 donors, whose depths were 0.19 eV from measured ones on average (79% of the mean depth)."}, "values": {"host_band_gap_eV": 2.81, "stable_charges": [1, 0, -1], "transition_levels": [{"charges": "+1/0", "above_valence_band_eV": 1.98, "below_conduction_band_eV": 0.83}, {"charges": "0/-1", "above_valence_band_eV": 2.54, "below_conduction_band_eV": 0.27}], "capture_of_a_carrier": {"charge_before": 0, "captures": "hole", "zero_phonon_line_eV": 1.98, "relaxation_energy_eV": 0.18, "mean_phonon_energy_meV": 21, "huang_rhys_factor": 8.3, "classical_barrier_to_nonradiative_capture_eV": 4.54, "emission_peak_if_radiative_eV": 1.8, "emission_width_at_300_K_eV": 0.23}}}}, "agreement": "The functionals r²SCAN+rVV10, HSE06 and DD-RSH-CAM agree that this defect can turn positive (a donor level), but not on whether it can also turn negative (an acceptor level): in r²SCAN+rVV10 and DD-RSH-CAM it is stable at a charge of +1, 0 and −1; in HSE06 at +1 and 0. A level counts here however deep it is, and needn't dope the crystal. The one level that can be compared is (+1/0): r²SCAN+rVV10, HSE06 and DD-RSH-CAM put it 72%, 74% and 70% of the way up their gaps, and differ by 4% of the gap. Levels that aren't settled in r²SCAN+rVV10 are left out of this comparison, and may differ more. These results aren't independent: the hybrids start from r²SCAN+rVV10's structures and spins, or from each other's, and try no other charge, and r²SCAN+rVV10 takes HSE06's band edges.", "formation_energy_from_the_elements_in_mid_gap": {"about": "The guest comes from its element at 0 K, and any atom that it replaces returns to its own, so no compound limits their chemical potentials. The Fermi level is in the middle of HSE06's gap, and each method has its own lowest charge there. The elements have r²SCAN's structures and magnetic orders in each method, but for weak moments and moves worth under 0.05 eV, and any change that r²SCAN found in a larger supercell is added in each. Unless it's noted otherwise, the r²SCAN and rev-vdW-DF2 values are VASP's, shifted by our DFT code's difference from it on single points in r²SCAN. The HSE06 value comes from the same code and supercells as its levels, with no dispersion forces. The rev-vdW-DF2 value comes from single points in VASP on r²SCAN's structures and spins, at each charge within 0.5 eV of the lowest in r²SCAN. HSE06's and rev-vdW-DF2's formation energies haven't been checked against measurements. HSE06's value rests on elemental Sc, and a hybrid is poorly suited to a metal with partly filled d bands.", "r²SCAN+rVV10": {"program": "VASP, shifted towards our DFT code", "charge": 1, "energy_eV": -0.74}, "HSE06": {"program": "our DFT code", "charge": 1, "energy_eV": -0.58, "by_charge_with_fermi_level_at_valence_band_top_eV": {"+1": -1.74, "0": -0.02}}, "rev-vdW-DF2": {"program": "VASP, shifted towards our DFT code", "charge": 1, "energy_eV": -0.5}, "agreement": {"on_the_sign": "they agree", "spread_eV": 0.24, "spread_as_percent_of_the_mean_size": 40}}, "explaining_quantities": {"about": "These are for the first supercell, and the charges that came out stable, except those whose energy is only an estimate. Each functional relaxes from the last one's structure, and stops once it's predicted to gain under 8 meV more (16 in r²SCAN, after its first step), so distances may be a few hundredths of an Å off its own minimum, or still the last one's. One k-point can split bonds that should be equal, by as much as 6% for a soft centre in a narrow gap, and so a splitting of that size doesn't show a real distortion. A guest's move off its site may be false too. Orbitals are Kohn–Sham ones at the supercell's one k-point, which misses the band edges, and count from that functional's own valence-band top with no correction for the cell's charge, so they aren't transition levels. The nearest atoms needn't all be bonded.", "host_band_edges_on_r²SCAN+rVV10's_structure_with_the_mean_potentials_aligned": {"r²SCAN+rVV10": {"valence_band_top_eV": 0.0, "conduction_band_bottom_eV": 1.84}, "HSE06": {"valence_band_top_eV": -0.28, "conduction_band_bottom_eV": 2.05}}, "host_static_permittivity_in_r²SCAN_principal_values": [10.3, 10.3, 10.3], "r²SCAN+rVV10": {"moments_and_shares": "within VASP's atomic spheres", "nearest_atoms_of_the_replaced_atom_Å": {"Te": [2.63, 2.63, 2.64, 2.64]}, "by_charge": {"+1": {"no_atom_moved_in_this_functional": true, "nearest_atoms_Å": {"Te": [2.76, 2.76, 2.77, 2.77]}, "guest_off_its_site_Å": 0.11, "largest_move_of_a_host_atom_Å": 0.18, "the_cell's_moment_μB": 0, "highest_filled_orbital": {"eV": -0.18, "percent_on_the_guest": 2}, "lowest_empty_orbital": {"eV": 1.64, "percent_on_the_guest": 82}}, "0": {"nearest_atoms_Å": {"Te": [2.79, 2.79, 2.8, 2.8]}, "guest_off_its_site_Å": 0.08, "largest_move_of_a_host_atom_Å": 0.19, "percent_of_the_trapped_carrier_on_the_guest": 85}, "-1": {"nearest_atoms_Å": {"Zn": [2.66], "Te": [2.77, 2.82, 2.82, 2.88]}, "guest_off_its_site_Å": 0.33, "largest_move_of_a_host_atom_Å": 1.97, "the_cell's_moment_μB": 0, "highest_filled_orbital": {"eV": 0.89, "percent_on_the_guest": 27}, "lowest_empty_orbital": {"eV": 2.16, "percent_on_the_guest": 73}}}}, "HSE06": {"moments_and_shares": "Hirshfeld's and Voronoi's, in our DFT code", "nearest_atoms_of_the_replaced_atom_Å": {"Te": [2.63, 2.63, 2.64, 2.64]}, "by_charge": {"+1": {"no_atom_moved_in_this_functional": true, "nearest_atoms_Å": {"Te": [2.76, 2.76, 2.77, 2.77]}, "guest_off_its_site_Å": 0.11, "largest_move_of_a_host_atom_Å": 0.18, "the_cell's_moment_μB": 0, "highest_filled_orbital": {"eV": -0.22, "percent_on_the_guest": 2}, "lowest_empty_orbital": {"eV": 2.26, "percent_on_the_guest": 65}}, "0": {"nearest_atoms_Å": {"Te": [2.78, 2.78, 2.78, 2.79]}, "guest_off_its_site_Å": 0.02, "largest_move_of_a_host_atom_Å": 0.16, "the_cell's_moment_μB": 1, "moment_on_the_guest_μB": 0.73, "highest_filled_orbital": {"eV": 1.6, "percent_on_the_guest": 70}, "lowest_empty_orbital": {"eV": 3.02, "percent_on_the_guest": 23}}}}, "DD-RSH-CAM": {"moments_and_shares": "Hirshfeld's and Voronoi's, in our DFT code", "nearest_atoms_of_the_replaced_atom_Å": {"Te": [2.63, 2.63, 2.64, 2.64]}, "by_charge": {"+1": {"nearest_atoms_Å": {"Te": [2.74, 2.74, 2.75, 2.76]}, "guest_off_its_site_Å": 0.1, "largest_move_of_a_host_atom_Å": 0.17, "the_cell's_moment_μB": 0, "highest_filled_orbital": {"eV": -0.21, "percent_on_the_guest": 1}, "lowest_empty_orbital": {"eV": 2.73, "percent_on_the_guest": 58}}, "0": {"nearest_atoms_Å": {"Te": [2.78, 2.78, 2.79, 2.8]}, "guest_off_its_site_Å": 0.03, "largest_move_of_a_host_atom_Å": 0.16, "the_cell's_moment_μB": 1, "moment_on_the_guest_μB": 0.74, "highest_filled_orbital": {"eV": 1.58, "percent_on_the_guest": 72}, "lowest_empty_orbital": {"eV": 3.41, "percent_on_the_guest": 19}}, "-1": {"nearest_atoms_Å": {"Zn": [2.69], "Te": [2.76, 2.81, 2.81, 2.84]}, "guest_off_its_site_Å": 0.33, "largest_move_of_a_host_atom_Å": 1.94, "the_cell's_moment_μB": 0, "highest_filled_orbital": {"eV": 1.26, "percent_on_the_guest": 21}, "lowest_empty_orbital": {"eV": 3.18, "percent_on_the_guest": 35}}}}}, "structure": {"host": {"relaxed_in": "r²SCAN+rVV10", "relaxed_by": "our DFT code", "cell": {"a": 6.081}, "sites": [["Zn", "4a", 0, 0, 0], ["Te", "4c", 0.25, 0.25, 0.25]], "starting_structure": "a measured one from the Crystallography Open Database"}, "defect_in_r²SCAN+rVV10": {"supercell_vectors_Å": [[9.122, 0.0, -9.122], [0.0, 9.122, -9.122], [9.122, 9.122, 0.0]], "the_16_nearest_atoms_from_the_guest_by_charge_Å": {"+1": [["Te", -1.62, -1.51, 1.65], ["Te", 1.65, -1.51, -1.61], ["Te", -1.55, 1.69, -1.55], ["Te", 1.57, 1.67, 1.56], ["Zn", -3.08, -2.98, -0.02], ["Zn", -0.01, -2.98, -3.08], ["Zn", 3.11, -2.98, 0.06], ["Zn", 0.05, -2.97, 3.11], ["Zn", -3.06, 0.09, -3.06], ["Zn", 3.08, 0.09, 3.08], ["Zn", 3.11, 0.17, -3.08], ["Zn", -3.08, 0.17, 3.11], ["Zn", 0.06, 3.19, -3.06], ["Zn", -3.06, 3.19, 0.06], ["Zn", -0.02, 3.18, 3.08], ["Zn", 3.08, 3.18, -0.02]], "0": [["Te", 1.65, -1.56, -1.61], ["Te", -1.63, -1.56, 1.63], ["Te", -1.58, 1.68, -1.58], ["Te", 1.59, 1.67, 1.59], ["Zn", 0.0, -2.99, -3.06], ["Zn", 0.02, -2.99, 3.08], ["Zn", -3.07, -3.0, 0.0], ["Zn", 3.09, -3.0, 0.02], ["Zn", -3.05, 0.07, -3.05], ["Zn", 3.06, 0.08, 3.06], ["Zn", -3.06, 0.09, 3.08], ["Zn", 3.08, 0.09, -3.06], ["Zn", -3.05, 3.14, 0.02], ["Zn", 0.02, 3.14, -3.06], ["Zn", 3.07, 3.14, 0.0], ["Zn", 0.0, 3.13, 3.07]], "-1": [["Zn", -1.69, -1.14, -1.7], ["Te", -1.51, 1.76, -1.52], ["Te", -1.45, -1.57, 1.85], ["Te", 1.85, -1.57, -1.44], ["Te", 1.75, 1.49, 1.74], ["Zn", -2.82, 3.15, 0.23], ["Zn", 0.24, 3.15, -2.83], ["Zn", -2.95, -3.07, 0.26], ["Zn", 0.28, -3.07, -2.95], ["Zn", -2.86, 0.08, 3.32], ["Zn", 3.33, 0.08, -2.86], ["Zn", 0.23, -2.99, 3.29], ["Zn", 0.24, 3.05, 3.23], ["Zn", 3.24, 3.05, 0.23], ["Zn", 3.31, -2.99, 0.22], ["Zn", 3.35, 0.13, 3.34]]}}}, "notes": {"on all the methods": ["Charges from +1 to −3 were calculated, in a supercell of 54 atoms whose images lie 12.9 Å apart. There, at one mean-value k-point, away from Γ, VASP relaxed 66 defect structures with PBEsol, and then, with r²SCAN+rVV10, the best at each charge that the defect held. A relaxation stops, often at its first step in the second functional, once it is predicted to gain under 4 meV more in the first or 8 meV in the second (16 after its first step), and that gain is counted. One that runs out of steps may have up to 50 meV left. The size correction (after Kumagai and Oba) uses a static permittivity of 10.3. Of the structures in PBEsol, 32 began from random distortions, at charges of +1, 0, −1 and −2. Where PBEsol left other forms near the best there, the lowest few were relaxed in r²SCAN+rVV10 too. Last, eight in PBEsol began from the best structure of a nearby charge. That stage found no clearly lower state that is counted.", "Only the nearest neighbours are listed, so longer bonds may be left out.", "Every value leaves out spin–orbit coupling, which in r²SCAN+rVV10 narrows the host's gap by 0.27 eV (15%).", "The host was relaxed with its symmetry kept. On a coarser k-mesh that both codes took, VASP's gap with the supercell's PAW files differs from our DFT code's in HSE06 by −0.140 eV (−6.0%), and in DD-RSH-CAM by −0.109 eV (−3.9%). The conduction-band bottom is set by our DFT code's gap, so depths below it from VASP's cells would change by as much against VASP's own.", "DD-RSH-CAM's share of exact exchange comes from the electronic permittivity in r²SCAN, and wasn't made self-consistent. Fitted to the screening in the random-phase approximation on r²SCAN's bands, its inverse range is 1.19 Å⁻¹.", "The search can still miss a lower structure. In 91 settled defects of a random sample, twelve further random starting structures at each charge that they held lowered the least energy at some Fermi level by over 0.1 eV in 11, in r²SCAN's first supercell. The median of those falls was 0.4 eV (17% of the gap), and the largest 1.9 eV. Counting unstable charges too, 27 of 424 states fell by over 0.1 eV. This record's values include no such further random structures.", "To scale any error here, 0.1 eV is 4.3% of this crystal's gap in HSE06. The tests and other runs of ours that the methods' notes cite mostly used earlier builds of the programs."], "on r²SCAN+rVV10": ["Aligned by the mean electrostatic potential, HSE06's valence-band top lies 0.28 eV below r²SCAN+rVV10's, and its conduction-band bottom 0.21 eV above r²SCAN+rVV10's, whose gap is 1.84 eV with the supercell's settings. Unless it is said below, a deep level stays put while those edges move, so its depth changes by that edge's shift.", "With r²SCAN+rVV10, VASP also relaxed the states that are stable or nearly so in a larger supercell, of 128 atoms whose images lie 17.2 Å apart, and corrected them likewise. That changed their energies by 0.00 eV at +1, −0.02 eV at 0, −0.01 eV at 0 with the electron trapped and +0.06 eV at −1. The results include those changes, while the structures and the relaxation that follows a capture are the first cell's. Any other charge takes the change of the nearest one that was repeated without a trapped carrier. Counting from the valence-band top, the first cell alone gave (+1/0) at 1.69 eV; (0/−1) unsettled at 2.17 eV.", "At the level (+1/0) the electron is localised on a single Sc (one with 4 Te neighbours). Its energy is taken from the orbital that it fills, in the distorted cell with that orbital empty, since r²SCAN would spread it out, and moves with the conduction-band bottom from r²SCAN to HSE06. The level (0/−1) isn't settled, since if the localised electron comes out too deep, it comes out too near the conduction band. The crossing (+1/−1) doesn't depend on that, and lies 1.95 eV above the valence-band top.", "At a charge of +1, it has 4 Te at 2.77 Å, where Zn had 4 Te at 2.63 Å. At a charge of −1, it has 1 Zn at 2.66 Å and 4 Te at 2.77 to 2.88 Å, where Zn had 4 Te at 2.63 Å, and lies 0.3 Å off the site, and one Zn atom has moved 2.0 Å towards the defect's site. At a charge of 0 the defect has the localised electron. 85% of its orbital is on one Sc. The Sc's 4 bonds to Te, of 2.77 Å, lengthen by 0.03 Å.", "At a charge of −3 it or the atoms near it can rearrange, but the best such structure that was found misses being stable by 0.52 eV where it comes nearest: it has 2 Zn at 2.66 Å and 4 Te at 2.75 to 2.91 Å, where Zn had 4 Te at 2.63 Å, and lies 0.5 Å off the site, and 2 Zn atoms have moved 1.8 Å towards the defect's site.", "At a charge of 0 the defect can capture a hole from the valence-band top, which frees 1.68 eV. The atoms then move, by 1.6 amu^½ Å in mass-weighted distance, and give 0.14 eV to phonons, so the emission peaks at 1.54 eV. Of that relaxation, 0.06 eV is the correction for the cell's size, mostly for the ions' polarisation beyond it. The motion and its forces are only those within the cell. They relax too little within the cell for the phonons' energy to be told from noise, but by a classical estimate the band is 0.20 eV wide at half its height at 300 K. As it came, that energy is 22 meV, for a Huang–Rhys factor of 6.3, which is only for information. The two states' parabolas cross 4.3 eV up, which is the classical barrier to capture without light. Any error in HSE06's gap passes into these energies. With so little relaxation the barrier can't be told from noise either. In our tests of an earlier version of this method in GaN, emission peaks were 0.15 to 0.9 eV too low, or 4 to 26% of its gap.", "Where Sc has a partly filled d or f shell, its levels are less sure, since r²SCAN misplaces such a shell.", "These numbers aren't settled, and are only for information. Counted from the valence-band top, the runs put the level (0/−1) at 2.23 eV.", "The charge 0 is stable by only 0.27 eV, which is within this method's error, so it may not be stable at all.", "The chemical potentials rest on energies at 0 K in r²SCAN+rVV10, by our DFT code, of the elements, the host and any competing phases, each relaxed within its symmetry and searched for lower magnetic states in small cells. Those phases were picked from lists of known and predicted crystals by earlier calculations and learned potentials' estimates, so one may have been missed. Unmeasured cells that seem to be only the host with a little of the guest weren't counted."], "on HSE06": ["Our DFT code then relaxed the perfect cell and six of the defect's structures in HSE06, on the same lattice but without dispersion forces. The perfect cell's atoms hardly moved. The valence-band top is the perfect cell's highest level, moved by HSE06's step from its k-point to the true top, and the gap of 2.3 eV is HSE06's by our DFT code.", "At each structure's end our DFT code searched for a lower electronic state, with the net spin free. The atoms were held in that search, so it can miss a state that is lower only once they have moved. For the states that count it found none more than 0.03 eV lower.", "With r²SCAN+rVV10, VASP also relaxed the states that are stable or nearly so in a larger supercell, of 128 atoms whose images lie 17.2 Å apart, and corrected them likewise. That changed their energies by 0.00 eV at +1, −0.01 eV at 0 and +0.06 eV at −1. HSE06 wasn't run in that cell, and its energies at those charges are given the same changes. Any other charge takes the change of the nearest one that was repeated without a trapped carrier. Where its own electron is spread and not trapped, that state takes the change of the one without it.", "As the Fermi level rises through the gap, the defect's charge goes from +1 to 0. (+1/0) lies 1.72 eV above the valence-band top and 0.61 eV below the conduction-band bottom. No negative state was found to be stable in the gap (though −1 misses by under 0.01 eV).", "Counting from the valence-band top, the study from r²SCAN+rVV10's energies, in the same gap, has (+1/0) at 1.68 eV; (0/−1) unsettled at 2.23 eV. That study's energy at a charge of 0 isn't plain r²SCAN's, whose self-interaction tends to spread a carrier. The trapped electron's energy is taken from its orbital, as calculated in the same structure without that carrier.", "At a charge of +1, it has 4 Te at 2.77 Å, where Zn had 4 Te at 2.63 Å. At a charge of 0, with one unpaired electron and 73% of the atoms' spin on one Sc, it has 4 Te at 2.78 Å, where Zn had 4 Te at 2.63 Å.", "At a charge of −1 it can rearrange, but the best such structure that was found misses being stable by 0.00 eV where it comes nearest: it has 1 Zn at 2.66 Å and 4 Te at 2.76 to 2.86 Å, where Zn had 4 Te at 2.63 Å, and lies 0.3 Å off the site, and one Zn atom has moved 1.9 Å towards the defect's site.", "The defect's own relaxation in HSE06 gained 0.00 eV at +1, 0.01 eV at 0, 0.01 eV at −1, 0.01 eV at −2 and 0.01 eV at −3. With self-interaction taken out, the study in r²SCAN traps an electron 0.64 eV from the conduction-band bottom, at a charge of 0. Methods can differ by half an eV or more on such a carrier, even on one structure.", "At a charge of 0 the defect can capture a hole from the valence-band top, which frees 1.72 eV. The atoms then move, by 1.9 amu^½ Å in mass-weighted distance, and give 0.16 eV to phonons, so the emission peaks at 1.55 eV. Of that relaxation, 0.06 eV is the correction for the cell's size, mostly for the ions' polarisation beyond it. The motion and its forces are only those within the cell. By the forces that set off that motion, the phonons' mean energy is 21 meV, and so the Huang–Rhys factor is 7.9. That makes the band 0.14 eV wide at half its height in the cold, and 0.22 eV at 300 K. The two states' parabolas cross 3.7 eV up, which is the classical barrier to capture without light. Any error in HSE06's gap passes into these energies. Stiff modes rule the phonons' mean energy, so the Huang–Rhys factor is a lower bound. This hybrid's light, as it's calculated here, wasn't checked against measurement.", "Where Sc has a partly filled d or f shell, its levels are less sure, since its starting structures and spins come from semilocal functionals, and a hybrid too can misplace such a shell."], "on DD-RSH-CAM": ["Our DFT code then relaxed the perfect cell and six of the defect's structures in DD-RSH-CAM, on the same lattice but without dispersion forces. The perfect cell's atoms hardly moved. The valence-band top is the perfect cell's highest level, moved by DD-RSH-CAM's step from its k-point to the true top, and the gap of 2.8 eV is DD-RSH-CAM's by our DFT code. DD-RSH-CAM's share of exact exchange falls from 100% at short range to 13% at long range, which is the inverse of the crystal's electronic permittivity, and is half way between at 0.4 Å.", "At each structure's end our DFT code searched for a lower electronic state, with the net spin free. The atoms were held in that search, so it can miss a state that is lower only once they have moved. For the states that count it found none more than 0.03 eV lower.", "With r²SCAN+rVV10, VASP also relaxed the states that are stable or nearly so in a larger supercell, of 128 atoms whose images lie 17.2 Å apart, and corrected them likewise. That changed their energies by 0.00 eV at +1, −0.01 eV at 0 and +0.06 eV at −1. DD-RSH-CAM wasn't run in that cell, and its energies at those charges are given the same changes. Any other charge takes the change of the nearest one that was repeated without a trapped carrier. Where its own electron is spread and not trapped, that state takes the change of the one without it.", "As the Fermi level rises through the gap, the defect's charge goes from +1 to 0, then −1. (+1/0) lies 1.98 eV above the valence-band top and 0.83 eV below the conduction-band bottom. (0/−1) lies 2.54 eV above the valence-band top and 0.27 eV below the conduction-band bottom.", "Counting from the valence-band top, the study from r²SCAN+rVV10's energies, in HSE06's gap of 2.3 eV, has (+1/0) at 1.68 eV; (0/−1) unsettled at 2.23 eV. That puts (+1/0) 0.64 eV below HSE06's conduction-band bottom. That study's energy at a charge of 0 isn't plain r²SCAN's, whose self-interaction tends to spread a carrier. The trapped electron's energy is taken from its orbital, as calculated in the same structure without that carrier.", "At a charge of +1, it has 4 Te at 2.75 Å, where Zn had 4 Te at 2.63 Å. At a charge of 0, with one unpaired electron and 75% of the atoms' spin on one Sc, it has 4 Te at 2.79 Å, where Zn had 4 Te at 2.63 Å. At a charge of −1, it has 1 Zn at 2.69 Å and 4 Te at 2.76 to 2.84 Å, where Zn had 4 Te at 2.63 Å, and lies 0.3 Å off the site, and one Zn atom has moved 1.9 Å towards the defect's site.", "At a charge of −3 it can rearrange, but the best such structure that was found misses being stable by 0.43 eV where it comes nearest: it has 2 Zn at 2.69 Å and 4 Te at 2.74 to 2.88 Å, where Zn had 4 Te at 2.63 Å, and lies 0.5 Å off the site, and 2 Zn atoms have moved 1.8 Å towards the defect's site.", "The defect's own relaxation in DD-RSH-CAM gained 0.01 eV at +1, 0.01 eV at 0, 0.03 eV at −1, 0.03 eV at −2 and 0.05 eV at −3. With self-interaction taken out, the study in r²SCAN traps an electron 0.64 eV from the conduction-band bottom, at a charge of 0. Methods can differ by half an eV or more on such a carrier, even on one structure.", "At a charge of 0 the defect can capture a hole from the valence-band top, which frees 1.98 eV. The atoms then move, by 2.1 amu^½ Å in mass-weighted distance, and give 0.18 eV to phonons, so the emission peaks at 1.80 eV. Of that relaxation, 0.06 eV is the correction for the cell's size, mostly for the ions' polarisation beyond it. The motion and its forces are only those within the cell. By the forces that set off that motion, the phonons' mean energy is 21 meV, and so the Huang–Rhys factor is 8.3. That makes the band 0.15 eV wide at half its height in the cold, and 0.23 eV at 300 K. The two states' parabolas cross 4.5 eV up, which is the classical barrier to capture without light. Any error in DD-RSH-CAM's gap passes into these energies. Stiff modes rule the phonons' mean energy, so the Huang–Rhys factor is a lower bound. This hybrid's light, as it's calculated here, wasn't checked against measurement.", "Where Sc has a partly filled d or f shell, its levels are less sure, since its starting structures and spins come from semilocal functionals, and a hybrid too can misplace such a shell."]}, "run_times": ["HSE06 single point, with a search for lower states, in our DFT code, 2 runs (54 atoms): 97 to 269 s each on 8 vCPUs (AMD EPYC, Intel Xeon).", "HSE06 relaxation, with a search for lower states, in our DFT code, 8 runs (54 atoms): 138 to 1,295 s each on 8 vCPUs (AMD EPYC).", "HSE06 band edges of the host in our DFT code (2 atoms): 6 s on 16 vCPUs (AMD EPYC).", "DD-RSH-CAM single point, with a search for lower states, in our DFT code, 2 runs (54 atoms): 112 to 371 s each on 8 vCPUs (AMD EPYC).", "DD-RSH-CAM relaxation, with a search for lower states, in our DFT code, 8 runs (54 atoms): 108 to 1,911 s each on 8 vCPUs (AMD EPYC, Intel Xeon).", "DD-RSH-CAM band edges of the host in our DFT code (2 atoms): 7 s on 16 vCPUs (AMD EPYC).", "HSE06 single point of a reference in our DFT code, 2 runs (2 atoms): 15 to 18 s each on 8 vCPUs (AMD EPYC).", "r²SCAN+rVV10 single point, with a search for lower states, in our DFT code, 4 runs (54 atoms): 51 to 59 s each on 8 vCPUs (AMD EPYC, Intel Xeon).", "r²SCAN+rVV10 single point of a reference in our DFT code, 2 runs (2 atoms): 6 to 16 s each on 8 vCPUs (AMD EPYC, Intel Xeon)."]}